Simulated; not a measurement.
{"formula": "Ag2SiTe3", "space_group": "Cmc2_1", "property": "second-order optical susceptibility", "method": {"name": "r²SCAN perturbation theory to third order, for the electrons at low frequency with the ions held, on the structure from r²SCAN+rVV10", "program": "The DFT code, with our own scripts for the figures over directions", "known_error": "In our tests on CdTe, ZnGeP₂, GaAs and ZnO, whose gaps in r²SCAN are under 1.5 eV, the largest entries were 1.2, 1.2, 1.35 and 3.2 times those measured with infrared light (ZnO's by Zu et al., arXiv:2304.14532), and a smaller entry was far rougher."}, "notes": ["The response has local fields but no excitons, and keeps r²SCAN's own gap, which is about 0.9 eV on its k-mesh, though a mesh can miss the band edges.", "d is half of χ⁽²⁾, in Voigt's notation with x, y and z along a, b and c. Symmetry, and Kleinman's at low frequency, gives the entries that aren't listed, and all change sign in the inverted crystal.", "A powder's d is Kurtz and Perry's root mean square over orientations, which ignores phase matching. The largest d is a size, without its sign.", "The values leave out spin–orbit coupling.", "The remaining notes are on the crystal's structure and ground state.", "r²SCAN+rVV10 puts Cu's and Ag's filled d levels too high, so such a compound's gap is typically 0.6 to 1.1 eV too narrow, and can close."], "values": {"powder_d_pm_per_V": 123, "largest_d_with_pump_and_harmonic_polarised_alike_pm_per_V": 248, "light_polarised_for_that_d": "along c", "d_pm_per_V": {"d33": 248, "d31": -114, "d32": -93.3}, "refractive_indices_for_light_polarised": {"along a": 3.122, "along b": 3.09, "along c": 3.35}, "miller_ratio_pm_per_V": 0.16}, "structure": {"cell": {"a": 13.09, "b": 7.636, "c": 7.179}, "sites": [["Ag", "8b", 0.159, 0.1581, 0], ["Si", "4a", 0, 0.3399, 0.472], ["Te", "4a", 0, 0.3473, 0.8393], ["Te", "8b", 0.1593, 0.186, 0.3817]], "relaxed_in": "r²SCAN+rVV10", "starting_structure": "a calculated one from the Alexandria database"}, "ground_state": {"method": "r²SCAN+rVV10", "program": "dft", "energy_above_hull_meV_per_atom": 22, "magnetic_order": "none"}, "notes_on_the_results": {"notes": ["Miller's ratio is the powder's d over the cube of the mean linear susceptibility. The run bounds its own numerical error at 0.19 pm/V in an entry of d.", "The remaining notes are on the crystal's structure and ground state.", "Another structure of this formula, one built by analogy with a form of Ag₂SiS₃, in space group P2_1/c, lies 7 meV per atom below the crystal."]}, "run_times": {"this_property": ["r²SCAN DFPT Raman tensors and χ⁽²⁾ with their ground state (12 atoms, 36 k-points, 288-point k-mesh for the density and further k-points of its own for the field's response): 17 min on 16 vCPUs (AMD EPYC)."]}}